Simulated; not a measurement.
{"formula": "CrNiIr2", "space_group": "Pmmm", "property": "magnetocrystalline anisotropy and orbital moments", "method": {"name": "r²SCAN with spin–orbit coupling, in the projected form, by second variation, summed by tetrahedra", "program": "dft", "known_error": "On 20 ferromagnetic metals in our tests, given their measured structures and orders, it had the measured easy direction for 16 and the anisotropy constant within a factor of two for 10, but another order can reverse its sign. r²SCAN has no unique form for spins that can tilt. On 60 random magnets with small cells, in the DFT code but with smearing, older PAW data and coarser k-meshes, the spin–orbit part in its multicollinear form, which we trust less, differed from the projected form's by a median of 21%, and had the other sign for 6. In the projected form, second variation came within 10% of self-consistent runs for 56 of the 58 of those that had both."}, "notes": ["With so heavy an element, second variation can be a third off a self-consistent result.", "The anisotropy is for 0 K, and includes the dipolar energy. We haven't tested the orbital moments against measurements.", "The remaining notes are on the crystal's structure and ground state.", "r²SCAN puts the magnetic metals Cr, Fe and Co too low in energy beside many of their compounds, so one that has been made can seem unstable, most of all where that element is among its competing phases.", "r²SCAN can give a metal moments that are too large, or that the real one lacks, and can choose the wrong order."], "caution": "The crystal's structure or ground state is in some doubt; see the notes after the results.", "values": {"anisotropy_constant_MJ_per_m3": 5.59, "anisotropy_energy_meV_per_magnetic_atom": 0.9, "easy_axis": "c", "hard_axis": "a", "direction_is_clear_of_the_k_point_error": true, "spin_magnetisation_T": 0.2, "orbital_moments_μB": {"spins along c": {"Cr": 0.081, "Ni": 0.023, "Ir": 0.038}, "spins along b": {"Cr": 0.028, "Ni": 0.043, "Ir": 0.033}}}, "structure": {"cell": {"a": 2.679, "b": 3.621, "c": 5.333}, "sites": [["Cr", "1a", 0, 0, 0], ["Ni", "1c", 0, 0, 0.5], ["Ir", "2t", 0.5, 0.5, 0.2524]], "relaxed_in": "r²SCAN", "starting_structure": "a calculated one from the Alexandria database"}, "ground_state": {"method": "r²SCAN", "program": "dft", "energy_above_hull_meV_per_atom": 83, "magnetic_order": "ferrimagnetic", "kind_of_order_is_decided_in_this_method": false}, "notes_on_the_results": {"notes": ["In the calculated order, spins are opposed in half of the Cr–Ni pairs at 2.67 Å and in all of the Cr–Cr pairs at 2.68 Å. The real crystal's pattern can be another.", "Spin–orbit coupling is added to the collinear state by second variation. In r²SCAN the spin moments within atomic spheres are Cr 2.01 and −2.20; Ni 0.72 and 0.55; Ir 0.19 μB. The magnetic atoms are taken to be those of Cr and Ni.", "The easiest direction is c. Spins along b cost 0.90 meV per magnetic atom more, and along a, the hardest, 1.95. The barrier between the first two is K = 5.59 MJ/m³, to within about 0.26 from the k-points and how they are summed.", "In meV per magnetic atom, the energy along b less that along c is made of +0.85 from spin–orbit coupling in second variation with smearing, +0.05 from removing the smearing and +0.00 from the dipolar fields between the atoms (without a sample's shape). Half the change in each element's spin–orbit energy is Cr −0.05, Ni −0.41, Ir +1.18. That splits what two elements cause together equally between them, and would add up to the first part if second order were exact.", "Orbital moments are means over a site's atoms, projected on orthogonalised (Löwdin) atomic orbitals, in second variation, and positive where parallel to the atom's spin.", "The anisotropy field 2|K|/M would be 72.0 T and the hardness 13.58, but no field, magnetic hardness or energy product is given as a value where μ₀M is under 0.2 T.", "The dipolar part is summed over the spin density of the run without spin–orbit coupling. It leaves out each atom's field on itself, taking an atom to be all the points that lie nearest to it.", "In its projected form, r²SCAN sees the spin density only along the direction that is being tested, so a tilt of the spins away from that direction has no exchange field.", "The finest k-mesh has 10,368 points. The directions' energies are summed on it by tetrahedra, which have no smearing but converge more slowly with the k-mesh. The density, the spin and orbital moments and the elements' shares have a Gaussian smearing of 0.1 eV. The PAW data and the cutoff, of 627 eV, are the defaults of the DFT code.", "The remaining notes are on the crystal's structure and ground state.", "The magnetic order is undecided, since the lowest states are too close to rank with confidence."]}, "run_times": {"this_property": ["r²SCAN single point (8 atoms, 384 k-points, spin-polarised): 50 s on 4 vCPUs (Intel Xeon).", "NumPy and SciPy, dipolar sum over the spin density: 5 s on 4 vCPUs (Intel Xeon).", "r²SCAN single point with force-theorem magnetic anisotropy, continued from the converged state, 2 runs (8 atoms, 384 k-points, spin-polarised): 11 min (3,072-point k-mesh for the non-self-consistent bands) and 27 min (10,368-point k-mesh for the non-self-consistent bands) on 4 vCPUs (Intel Xeon).", "Together these used 2.6 vCPU-hours."]}}